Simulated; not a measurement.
{"material": "amorphous SiO₂/largely crystalline HfO₂ with an oxide layer of 50% Yb and 50% Zr, at 3.6×10¹⁴ cations/cm²", "family": "thinner and thicker dipole layers between amorphous silica and largely crystalline hafnia", "design": {"dopant": "Zr", "codopant": "Yb", "share": 50, "cations": 4}, "added_cations_1e14_per_cm2": {"Yb": 1.81, "Zr": 1.81}, "method": "Learned potentials made this structure. NEP89 quenched the two films, and PET-MAD relaxed them, and then, with every mass set to 25 u, melted the middle of the stack at 5000 K, held it at 3200 K for 4.5 ps, cooled it to 1400 K in 9 ps and then to 100 K, and relaxed it. r²SCAN in VASP at 420 eV (PAW, Γ point, dipole correction) then relaxed it for up to 12 steps, towards 0.12 eV/Å. Atoms tagged 0 stayed where the potentials put them, and those tagged 2 moved as one body. A threshold shift is the vacuum step of a blank, which is the same stack with a layer of HfO₂, less this stack's. The learned potential is poor for open 4f shells, so it melted Lu in place of Yb, and only the DFT relaxation tells the two apart. There Yb is trivalent, with its 4f electrons held in the core, so their levels are left out of the gap. Our DFT code has no PAW file of Eu, Gd or Yb with 4f in the core, so VASP calculated these cells. The undoped ones are our DFT code's. The blank's layer has as many cations as this one. What HSE06 adds to the blank is taken from a blank with eight. No cell was tested for whether bonds still join the silica to the hafnia.", "check_against_measurements": "At this dose the method failed its check. With La, Al and Y, mean shifts from the blank were 0.165 V off, where predicting no shift gives 0.166, though the three came out in the measured order. From the stack with no layer, which wasn't the check's zero, they were 0.05 V off. The measured values were interpolated or scaled from other doses, and the other elements and quantities are unchecked at this one. No measured shift was compared for Yb. No measured shift was compared for Zr.", "limits": "There is no silicon channel, gate metal or fixed charge, and the layer was put at the interface by hand. The potentials have no explicit long-range electrostatics. PET-MAD's energies favour large dipoles more than r²SCAN's do, so it probably exaggerates differences between layers. The slab's free faces can set its gap. The melt's height is fixed by an assumed volume for each oxide, which the added thickness mostly repeats.", "note": "This is one small glass. Its step scatters from glass to glass by 0.6 to 1.2 V, depending on the layer, so only the mean of many is a prediction. A state's shares are of its weight inside VASP's PAW spheres, and another division would give other shares.", "zero_of_the_shifts": "The blank only adds HfO₂ to HfO₂, which should shift nothing, yet its vacuum step lies 0.21 ± 0.05 V from that of the stack with no layer, for an unknown cause. So the zero of these shifts is unsure by about that much, and those from the blank were mostly more negative than the measured ones. This layer's mean shift is negative from the blank and positive from the stack with no layer, so the calculation doesn't show which way it moves a threshold.", "threshold_shift_of_all_cells_V": {"mean": -0.121, "standard_error": 0.069, "cells": 128, "mean_from_the_stack_with_no_layer": 0.092}, "r2SCAN": {"vacuum_step_hafnia_less_silica_eV": -1.339, "slab_gap_eV": 4.359, "highest_filled_state_shares": {"O": 0.94, "Si": 0.0, "Hf": 0.01, "Yb": 0.04, "Zr": 0.0}, "lowest_empty_state_shares": {"O": 0.15, "Si": 0.0, "Hf": 0.85, "Yb": 0.0, "Zr": 0.0}, "threshold_shift_V": 0.676, "largest_force_left_eV_per_angstrom": 0.223, "dopants": {"Yb": {"effective_coordination_number": 5.03, "oxygen_bond_angstrom": 2.166, "share_of_its_oxygens_on_Si": 0.6, "share_of_its_oxygens_on_Hf": 0.4}, "Zr": {"effective_coordination_number": 5.08, "oxygen_bond_angstrom": 2.093, "share_of_its_oxygens_on_Si": 0.64, "share_of_its_oxygens_on_Hf": 0.55}}, "Si_O_Si_bridges": 39, "oxygens_on_one_Si": 17, "O_O_bonds": 0}, "structure_from_the_learned_potentials": {"cell_angstrom": [10.5, 10.5, 28.0], "elements": "O O O O O O O O O Si O O Si Si O Si Si Si O O O O O O O Si O O O O O Si O O O O O O O O O O Si Si Si O Si O O O Si O O O Si Si O O Si Si Si O Si O Si Si O O Si O Si Si O Hf O O Hf Hf Hf O O Hf Hf O O O O Hf O O O O Hf Hf Hf Hf Hf O O O O Hf Hf O O O Hf O Hf O O O Hf Hf O O Hf O O Hf O Hf O O O Hf Hf O O O O O O Hf O O O O O O O O O O Yb O O O Zr Zr O O O O Yb", "tags": "01101110110101000101001000100111001000011100110111111101000100000100111121112212122111121122111111222112222212221121222222121221111122122212111111111111111", "positions_angstrom": [[2.528, 2.356, 7.862], [1.717, 7.103, 11.162], [9.454, 8.029, 17.119], [9.384, 2.866, 5.589], [2.664, 2.05, 12.4], [0.975, 4.146, 11.891], [7.6, 8.472, 15.43], [5.701, 1.542, 8.247], [4.623, 2.06, 10.626], [1.374, 7.955, 9.915], [9.777, 0.232, 5.859], [9.996, 7.945, 9.993], [1.121, 2.605, 8.636], [2.698, 6.733, 15.259], [4.651, 5.591, 5.319], [5.046, 5.304, 8.473], [5.757, 1.38, 6.634], [10.007, 9.66, 9.804], [10.267, 6.33, 7.674], [8.336, 1.808, 12.651], [6.161, 8.542, 7.977], [0.676, 4.146, 8.479], [5.56, 8.34, 13.142], [8.3, 8.687, 6.307], [2.06, 7.514, 8.46], [2.782, 2.344, 6.243], [4.255, 10.48, 12.209], [6.246, 7.569, 5.534], [6.214, 5.723, 7.442], [9.453, 6.668, 14.736], [1.146, 9.593, 9.935], [8.804, 6.831, 10.565], [2.756, 3.814, 5.555], [6.211, 10.37, 6.16], [7.23, 1.943, 10.275], [10.495, 1.789, 7.794], [9.468, 9.701, 8.313], [2.093, 6.323, 6.15], [4.251, 1.66, 6.021], [5.264, 8.847, 10.481], [1.1, 2.146, 10.215], [9.163, 0.091, 10.761], [6.706, 8.83, 6.48], [8.045, 3.649, 6.175], [5.485, 9.452, 11.972], [6.859, 10.296, 11.881], [3.29, 5.213, 6.138], [7.418, 7.405, 9.994], [9.108, 4.064, 14.49], [4.922, 6.594, 9.418], [4.199, 1.604, 12.111], [5.635, 4.003, 9.272], [10.249, 9.19, 15.049], [9.066, 6.714, 12.097], [1.117, 7.121, 7.189], [7.885, 0.952, 11.411], [1.428, 1.684, 5.594], [7.371, 4.934, 5.347], [9.78, 4.975, 8.441], [1.164, 2.58, 11.848], [6.162, 5.963, 5.836], [6.855, 2.518, 6.199], [9.676, 9.382, 6.742], [8.59, 4.231, 7.615], [10.389, 1.69, 6.163], [5.957, 7.855, 9.438], [3.717, 4.89, 7.668], [0.492, 8.458, 6.497], [9.186, 8.086, 15.459], [9.192, 5.42, 9.858], [5.82, 2.415, 9.605], [8.512, 5.4, 15.107], [3.581, 9.142, 22.681], [5.29, 1.579, 15.152], [3.435, 2.908, 18.436], [4.15, 6.072, 14.904], [1.832, 2.742, 22.251], [1.833, 7.991, 22.248], [3.681, 4.305, 16.987], [7.084, 6.702, 22.617], [3.583, 5.592, 18.995], [3.581, 5.327, 21.15], [5.332, 7.99, 22.249], [8.733, 0.098, 17.22], [8.348, 2.76, 16.77], [5.335, 0.247, 17.052], [7.161, 5.502, 19.03], [0.086, 0.077, 21.15], [1.517, 8.671, 17.657], [2.984, 8.3, 15.512], [0.08, 3.892, 22.674], [5.331, 9.457, 20.861], [1.729, 1.737, 18.636], [5.249, 1.594, 18.605], [5.331, 6.926, 18.509], [0.155, 10.019, 16.872], [7.019, 4.079, 17.459], [3.744, 8.135, 18.573], [0.083, 6.703, 22.617], [3.584, 1.452, 22.623], [1.833, 4.206, 20.859], [7.008, 9.555, 17.247], [3.46, 9.558, 16.974], [8.834, 9.461, 20.857], [1.834, 1.48, 20.669], [8.836, 6.732, 20.663], [8.832, 2.74, 22.244], [0.083, 9.144, 22.675], [8.865, 1.727, 18.485], [7.079, 3.89, 22.67], [5.329, 1.478, 20.663], [7.083, 1.451, 22.614], [8.798, 6.683, 18.494], [1.989, 6.945, 18.55], [5.332, 6.729, 20.665], [10.496, 1.261, 15.628], [5.33, 2.741, 22.244], [8.832, 4.209, 20.856], [8.838, 1.481, 20.661], [0.082, 5.326, 21.149], [1.835, 6.728, 20.665], [7.082, 0.074, 21.148], [0.093, 2.807, 18.526], [3.582, 3.893, 22.676], [5.393, 8.193, 16.669], [7.081, 5.326, 21.148], [3.582, 0.075, 21.154], [0.142, 6.025, 18.951], [5.072, 2.243, 13.303], [3.739, 0.342, 15.121], [2.97, 3.164, 15.582], [3.595, 0.362, 19.022], [1.835, 9.455, 20.857], [8.834, 7.993, 22.245], [6.943, 0.277, 19.007], [3.582, 6.701, 22.62], [0.083, 1.451, 22.62], [5.33, 4.207, 20.854], [1.974, 0.588, 16.943], [7.083, 9.142, 22.674], [7.008, 2.808, 18.962], [5.419, 5.429, 17.143], [6.981, 5.707, 14.693], [8.465, 5.471, 16.796], [0.54, 6.004, 12.571], [2.361, 5.968, 16.746], [0.382, 1.884, 13.113], [1.584, 6.394, 14.235], [8.958, 2.03, 14.554], [5.751, 7.282, 14.81], [7.159, 1.051, 15.025], [7.142, 8.027, 18.571], [0.112, 0.293, 18.959], [5.428, 2.9, 16.778], [1.938, 1.558, 14.709]]}, "structure_after_r2SCAN": {"cell_angstrom": [10.5, 10.5, 28.0], "elements": "O O O O O O O O O Si O O Si Si O Si Si Si O O O O O O O Si O O O O O Si O O O O O O O O O O Si Si Si O Si O O O Si O O O Si Si O O Si Si Si O Si O Si Si O O Si O Si Si O Hf O O Hf Hf Hf O O Hf Hf O O O O Hf O O O O Hf Hf Hf Hf Hf O O O O Hf Hf O O O Hf O Hf O O O Hf Hf O O Hf O O Hf O Hf O O O Hf Hf O O O O O O Hf O O O O O O O O O O Yb O O O Zr Zr O O O O Yb", "tags": "01101110110101000101001000100111001000011100110111111101000100000100111121112212122111121122111111222112222212221121222222121221111122122212111111111111111", "positions_angstrom": [[2.528, 2.356, 7.862], [1.774, 7.227, 11.174], [10.029, 8.47, 16.831], [9.384, 2.866, 5.589], [2.843, 2.111, 12.348], [1.361, 4.308, 11.694], [8.04, 8.804, 15.213], [5.701, 1.542, 8.247], [4.67, 2.029, 10.525], [1.405, 8.017, 9.901], [9.777, 0.232, 5.859], [10.033, 8.0, 10.011], [1.121, 2.605, 8.636], [3.095, 6.991, 14.993], [4.651, 5.591, 5.319], [5.046, 5.304, 8.473], [5.757, 1.38, 6.634], [10.047, 9.715, 9.788], [10.267, 6.33, 7.674], [8.482, 1.962, 12.646], [6.161, 8.542, 7.977], [0.676, 4.146, 8.479], [5.852, 8.41, 13.102], [8.3, 8.687, 6.307], [2.06, 7.514, 8.46], [2.782, 2.344, 6.243], [4.407, 10.514, 12.199], [6.246, 7.569, 5.534], [6.214, 5.723, 7.442], [9.947, 7.102, 14.518], [1.184, 9.656, 9.856], [8.857, 6.853, 10.566], [2.756, 3.814, 5.555], [6.211, 10.37, 6.16], [7.316, 2.047, 10.257], [10.495, 1.789, 7.794], [9.468, 9.701, 8.313], [2.093, 6.323, 6.15], [4.251, 1.66, 6.021], [5.377, 8.88, 10.485], [1.156, 2.158, 10.208], [9.271, 0.214, 10.74], [6.706, 8.83, 6.48], [8.045, 3.649, 6.175], [5.655, 9.52, 11.943], [6.995, 10.416, 11.847], [3.29, 5.213, 6.138], [7.472, 7.405, 9.976], [9.777, 4.51, 14.219], [4.952, 6.601, 9.425], [4.371, 1.626, 12.04], [5.667, 4.019, 9.256], [10.634, 9.728, 14.795], [9.138, 6.732, 12.094], [1.117, 7.121, 7.189], [8.009, 1.09, 11.403], [1.428, 1.684, 5.594], [7.371, 4.934, 5.347], [9.78, 4.975, 8.441], [1.388, 2.736, 11.749], [6.162, 5.963, 5.836], [6.855, 2.518, 6.199], [9.676, 9.382, 6.742], [8.59, 4.231, 7.615], [10.389, 1.69, 6.163], [6.004, 7.849, 9.436], [3.717, 4.89, 7.668], [0.492, 8.458, 6.497], [9.65, 8.545, 15.204], [9.239, 5.432, 9.871], [5.887, 2.442, 9.57], [9.106, 5.776, 14.951], [4.058, 9.737, 22.386], [5.514, 2.006, 15.004], [3.866, 3.459, 18.094], [4.546, 6.221, 14.789], [2.309, 3.336, 21.956], [2.309, 8.585, 21.954], [4.231, 4.818, 16.63], [7.56, 7.296, 22.322], [4.098, 6.128, 18.714], [4.058, 5.921, 20.856], [5.809, 8.584, 21.954], [9.184, 0.517, 17.07], [8.756, 3.233, 16.4], [5.539, 0.797, 16.831], [7.63, 6.078, 18.746], [0.562, 0.672, 20.855], [1.999, 9.094, 17.338], [3.431, 8.546, 15.208], [0.556, 4.487, 22.38], [5.807, 10.052, 20.566], [2.232, 2.235, 18.345], [5.689, 2.162, 18.344], [5.858, 7.543, 18.259], [0.579, 10.447, 16.699], [7.513, 4.646, 17.166], [4.204, 8.646, 18.289], [0.56, 7.297, 22.322], [4.06, 2.047, 22.328], [2.309, 4.8, 20.564], [7.354, 10.268, 16.755], [3.849, 9.914, 16.608], [9.311, 10.055, 20.562], [2.311, 2.074, 20.374], [9.312, 7.326, 20.368], [9.309, 3.334, 21.949], [0.56, 9.739, 22.38], [9.344, 2.252, 18.178], [7.556, 4.485, 22.375], [5.805, 2.072, 20.368], [7.56, 2.045, 22.319], [9.266, 7.25, 18.233], [2.473, 7.384, 18.276], [5.809, 7.323, 20.371], [10.861, 1.734, 15.553], [5.807, 3.335, 21.949], [9.308, 4.804, 20.561], [9.314, 2.076, 20.366], [0.558, 5.92, 20.854], [2.311, 7.322, 20.371], [7.559, 0.669, 20.853], [0.558, 3.289, 18.201], [4.059, 4.488, 22.382], [5.787, 8.777, 16.358], [7.558, 5.921, 20.854], [4.059, 0.67, 20.86], [0.616, 6.565, 18.714], [5.371, 2.354, 13.074], [4.051, 0.683, 14.844], [3.652, 3.414, 15.319], [4.024, 0.987, 18.821], [2.312, 10.049, 20.562], [9.31, 8.587, 21.95], [7.317, 0.855, 18.648], [4.059, 7.296, 22.326], [0.559, 2.046, 22.326], [5.806, 4.802, 20.56], [2.408, 1.012, 16.696], [7.559, 9.737, 22.379], [7.538, 3.382, 18.654], [5.946, 6.063, 16.86], [7.51, 5.887, 14.69], [9.123, 5.889, 16.627], [0.665, 6.033, 12.564], [2.734, 6.304, 16.509], [0.564, 2.208, 13.064], [2.023, 6.539, 13.974], [9.354, 2.428, 14.431], [6.196, 7.473, 14.789], [7.394, 1.249, 15.137], [7.638, 8.585, 18.126], [0.602, 0.804, 18.7], [5.939, 3.468, 16.531], [2.28, 1.942, 14.589]]}, "run_times": ["melt and quench of 2 cells with the learned potential PET-MAD, 64 runs (155 atoms): 2,494 to 3,785 s each on 4 vCPUs (AMD EPYC, Intel Xeon).", "r²SCAN relaxation in VASP, 128 runs (155 atoms): 905 to 5,719 s each on 16 vCPUs (AMD EPYC, Intel Xeon).", "HSE06 single point in VASP, 4 runs (155 atoms): 1,157 to 1,692 s each on 16 vCPUs (AMD EPYC, Intel Xeon)."]}